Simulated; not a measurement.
{"stack_from_the_bottom_up": "W(110) | ZrSi2(001)", "subject": "The electrical resistance and the adhesion of a clean, sharp join of two conductors, as at the floor of a via in a chip's wiring.", "series": ["Sharp joins with W(110) (what changes is the other conductor, and with it the match of the lattices)", "Sharp joins with ZrSi2(001) (what changes is the other conductor, and with it the match of the lattices)"], "method": {"structure": "Plane-wave PAW r²SCAN in our DFT code, at 0 K, with a smooth cutoff centred on 450 eV and no spin–orbit coupling. The slab has 123 atoms and 84 Å², with vacuum beyond it and a dipole correction. Its crystals share one plane lattice, at which each bulk was relaxed along the normal. Each lead's outer planes keep that bulk's spacing, and the upper ones move as one block. The rest was relaxed with 10 k-points in the plane and 0.2 eV of Gaussian smearing, without spin.", "search": "The learned potentials PET-MAD-XS and PET-MAD proposed forms, in 360 relaxations and short anneals. Those varied each crystal's translation and twin, and the number of each lead's atoms at its face (by whole formula units), which come from or go to its bulk. 2 of 2 independent searches ended within 0.01 J/m² of PET-MAD's lowest. r²SCAN relaxed 5 forms, and the lowest that kept both leads' crystals whole is given. The faces, their terminations and orientation, and the repeat were chosen, and not searched. The interfaces were kept sharp, so mixing and reaction weren't tried.", "resistance": "Landauer transmission at zero bias between two semi-infinite perfect crystals, from plane-wave PAW DFT in our DFT code, in r²SCAN, PBEsol, LAK (the meta-GGA of Lebeda, Aschebrock and Kümmel) and PBEsol+SOC (with spin–orbit coupling), all on one structure. The junction's potential comes from a slab of 228 atoms, with about 15 Å or more of each crystal, k-points that span 38 Å or more, a Gaussian smearing of 0.1 eV and no search for lower electronic states. Each crystal's potential comes from a bulk run of its own. The plane waves fade out smoothly around 330 eV in r²SCAN, 330 eV in PBEsol, 570 eV in LAK and 330 eV in PBEsol+SOC. The conductance per area, G, is averaged over the electrons' energies at 300 K, with the atoms at rest, and is summed over 74 inequivalent k-points in r²SCAN, on a fixed mesh of 12×12. With G₁ and G₂ the perfect crystals' ballistic conductances, the specific resistance is 1/G − (1/G₁ + 1/G₂)/2, a formula that takes the arriving electrons' directions to be randomised. 1 fΩ m² is 10⁻¹⁵ Ω m².", "adhesion": "The work of adhesion parts two materials. A bare lead is left with a perfect, pure face, for which any atoms come from or go to its bulk. Each half keeps the stack's plane lattice, and was shaken and relaxed by r²SCAN, with no search for reconstructions. The energies are single points with 22 k-points and 0.15 eV of smearing, extrapolated to none, each with a search for lower electronic states, which tries other magnetic orders in r²SCAN only. PBEsol and RPBE use r²SCAN's structures, scaled evenly to their own mean volume of the two leads."}, "checks_and_errors": {"resistance": "This method missed its lab check. On sharp joins of 27 pairs of elemental metals, the main method differed from the resistances measured in cold, mostly sputtered multilayers by a factor of 1.8 on average, with 16 too high, and several off by over threefold. A magnet counted by a quarter of the sum of its two spins' resistances. Without the 4 pairs that mix most in those samples the mean factor was 1.6. Where two pairs' measurements differ by over 75%, it ordered them rightly 83% of the time. Through a layer of h-BN it was many orders of magnitude under the one measurement, whose transferred sheet may not have been in clean contact. We found no usable measurement for a conducting liner, a residue or a compound's join. As a second code, SIESTA with TBtrans repeated 88 of our smaller junctions in PBEsol, on the same structures and by the same formula. Of those, 53 had a liner or residue, and 81 were drawn at random. It gave no result on 2 more. It hadn't finished 2 more. Our DFT code's whole resistance differed from SIESTA's by a median 1.9%, and by at most 17%.", "adhesion": "Works of adhesion missed our lab check, on 12 similar pairs, nearly all with Cu. Clean cells at 0 K differed from the measurements, most of which were made hot, by 99% of their size on average (10 too high).", "our_tests_of_these_stacks": "In 12 stacks, longer leads with refined k-points moved the resistance by under 4%, but by 9% through graphene. In eight, denser k-points moved the work by under 1%. Relaxing 4 Å more of each lead moved the work by up to 3%, and the resistance by up to 4% in six joins and by 5, 9 and 21% through three crystalline films. In 12 joins drawn at random, a search of twice the effort from another seed found a form over 0.01 J/m² lower once, by 0.02 J/m². Another orientation can change both values far more. ", "limits": "A real join is often rough, mixed or contaminated. A small repeat has no widely spaced misfit dislocations, and fixes the crystals' orientation and strain."}, "layers_in_r²SCAN": {"lower W": {"crystal": "bcc", "surface_cells": 12, "principal_strains_in_the_plane_percent": [0.4, -2.1], "strain_along_the_normal_percent": 0.7}, "upper ZrSi2": {"crystal": "C49", "surface_cells": 3, "principal_strains_in_the_plane_percent": [2.2, -0.4], "strain_along_the_normal_percent": -0.4, "least_angle_between_its_closest_rows_and_those_of_the_crystal_below_deg": 17}, "atoms_added_to_the_lower_and_the_upper_lead's_perfect_face": [0, 0]}, "resistance": {"by_method": {"r²SCAN": {"specific_resistance_fOhm_m2": 3.73, "conductance_per_fOhm_m2": 0.1772, "perfect_crystal's_ballistic_conductance_per_fOhm_m2": {"lower W": 0.82, "upper ZrSi2": 0.384}, "percent_of_channels_reflected": {"lower W": 78.4, "upper ZrSi2": 53.8}, "percent_that_must_reflect_for_want_of_a_channel_at_the_same_wavevector_of_this_cell": {"lower W": 53.0, "upper ZrSi2": 0.0}, "change_in_the_resistance_on_every_other_k_point_percent": 2.1}, "PBEsol": {"specific_resistance_fOhm_m2": 3.64, "conductance_per_fOhm_m2": 0.183, "perfect_crystal's_ballistic_conductance_per_fOhm_m2": {"lower W": 0.889, "upper ZrSi2": 0.395}, "percent_of_channels_reflected": {"lower W": 79.4, "upper ZrSi2": 53.7}, "percent_that_must_reflect_for_want_of_a_channel_at_the_same_wavevector_of_this_cell": {"lower W": 56.0, "upper ZrSi2": 1.0}, "change_in_the_resistance_on_every_other_k_point_percent": 1.6}, "LAK": {"specific_resistance_fOhm_m2": 3.91, "conductance_per_fOhm_m2": 0.1687, "perfect_crystal's_ballistic_conductance_per_fOhm_m2": {"lower W": 0.708, "upper ZrSi2": 0.382}, "percent_of_channels_reflected": {"lower W": 76.2, "upper ZrSi2": 55.8}, "percent_that_must_reflect_for_want_of_a_channel_at_the_same_wavevector_of_this_cell": {"lower W": 47.0, "upper ZrSi2": 2.0}, "change_in_the_resistance_on_every_other_k_point_percent": 1.3}, "PBEsol+SOC": {"specific_resistance_fOhm_m2": 3.75, "conductance_per_fOhm_m2": 0.176, "perfect_crystal's_ballistic_conductance_per_fOhm_m2": {"lower W": 0.769, "upper ZrSi2": 0.392}, "percent_of_channels_reflected": {"lower W": 77.1, "upper ZrSi2": 55.1}, "percent_that_must_reflect_for_want_of_a_channel_at_the_same_wavevector_of_this_cell": {"lower W": 50.0, "upper ZrSi2": 2.0}, "change_in_the_resistance_on_every_other_k_point_percent": -1.4}}, "range_across_methods_as_percent_of_their_mean": 7.3, "what_it_adds_to_a_via_of_10_by_10_nm_in_r²SCAN_ohm": 37.3, "specific_resistance_if_the_join_scattered_every_electron_at_random_from_r²SCAN's_leads_fOhm_m2": 1.91}, "adhesion": {"lower W | upper ZrSi2": {"work_of_adhesion_J_m2": {"r²SCAN": 3.69, "PBEsol": 3.91, "RPBE": 3.16}, "work_functions_of_the_parted_faces_in_r²SCAN_eV": {"lower half": 4.88, "upper half": 4.42}}}, "other_low_forms": [{"r²SCAN_energy_over_the_given_form_J_m2": 0.003, "r²SCAN_specific_resistance_fOhm_m2": 3.46, "doubts": ["Some of these results are doubtful; see the notes after them."], "notes_on_the_results": {"doubts": ["In r²SCAN: a crystal's potential in the slab strays from its bulk's by over 0.15 eV somewhere, so the slab may be too short."]}}], "with_copper_for_comparison": {"Cu(111) | W(110)": {"specific_resistance_fOhm_m2": {"r²SCAN": 3.02, "PBEsol": 2.52, "LAK": 4.1, "PBEsol+SOC": 2.96}, "work_of_adhesion_J_m2": {"r²SCAN": 3.84, "PBEsol": 4.06, "RPBE": 3.1}}, "Cu(111) | ZrSi2(001)": {"specific_resistance_fOhm_m2": {"r²SCAN": 5.24, "PBEsol": 5.07, "LAK": 5.29}, "work_of_adhesion_J_m2": {"r²SCAN": 2.31, "PBEsol": 2.55, "RPBE": 1.75}}}, "bonds_and_charges_in_r²SCAN": {"lower W | upper ZrSi2": {"spacing_of_the_two_first_layers_A": 2.19, "their_ranges_of_heights_A": [0.32, 0.42], "pairs_of_the_two_materials": {"W-Si": {"shortest_A": 2.47, "within_3.07_A": {"per_nm2": 21.5, "mean_A": 2.68}}, "W-Zr": {"shortest_A": 2.79, "within_3.48_A": {"per_nm2": 11.9, "mean_A": 3.01}}}, "atoms_at_the_interface": {"lower W": {"W": {"atoms": 12, "mean_bader_charge_e": 0.0}}, "upper ZrSi2": {"Zr": {"atoms": 3, "mean_bader_charge_e": 1.43}, "Si": {"atoms": 6, "mean_bader_charge_e": -0.69}}}}, "the leads' deeper relaxed planes": {"lower W": {"W": {"atoms": 24, "mean_bader_charge_e": 0.02}}, "upper ZrSi2": {"Zr": {"atoms": 9, "mean_bader_charge_e": 1.46}, "Si": {"atoms": 18, "mean_bader_charge_e": -0.75}}}, "net_bader_charge_e_per_nm2": {"lower W": 0.2, "upper ZrSi2": -0.2}}, "notes": ["In r²SCAN, PBEsol, LAK and PBEsol+SOC: a crystal's potential in the slab strays from its bulk's by over 0.15 eV somewhere, so the slab may be too short."], "structure": {"about": "The relaxed slab. Its first 24 atoms and its next 27 are perfect crystal, which the lower and the upper lead continue.", "cell_A": [[9.3862, 0.0, 0.0], [2.9146, 8.9193, 0.0], [0.0, 0.0, 36.0]], "atoms_A": [["W", 6.257, 0.0, 8.756], ["W", 7.768, 2.23, 8.756], ["W", 9.279, 4.46, 8.756], ["W", 10.79, 6.689, 8.756], ["W", 0.0, 0.0, 8.756], ["W", 1.511, 2.23, 8.756], ["W", 3.022, 4.46, 8.756], ["W", 4.533, 6.689, 8.756], ["W", 3.129, 0.0, 8.756], ["W", 4.64, 2.23, 8.756], ["W", 6.15, 4.46, 8.756], ["W", 7.661, 6.689, 8.756], ["W", 7.822, 0.0, 6.5], ["W", 9.333, 2.23, 6.5], ["W", 1.457, 4.46, 6.5], ["W", 2.968, 6.689, 6.5], ["W", 1.564, 0.0, 6.5], ["W", 3.075, 2.23, 6.5], ["W", 4.586, 4.46, 6.5], ["W", 6.097, 6.689, 6.5], ["W", 4.693, 0.0, 6.5], ["W", 6.204, 2.23, 6.5], ["W", 7.715, 4.46, 6.5], ["W", 9.226, 6.689, 6.5], ["Zr", 7.674, 6.747, 25.074], ["Zr", 9.831, 3.774, 25.074], ["Zr", 2.602, 0.801, 25.074], ["Si", 3.461, 3.693, 25.074], ["Si", 5.618, 0.719, 25.074], ["Si", 10.69, 6.666, 25.074], ["Si", 4.838, 6.96, 25.074], ["Si", 6.996, 3.987, 25.074], ["Si", 9.153, 1.014, 25.074], ["Zr", 3.075, 5.681, 26.901], ["Zr", 5.232, 2.708, 26.901], ["Zr", 10.304, 8.654, 26.901], ["Si", 7.288, 8.736, 26.901], ["Si", 9.445, 5.763, 26.901], ["Si", 2.216, 2.79, 26.901], ["Si", 5.91, 5.468, 26.901], ["Si", 8.067, 2.495, 26.901], ["Si", 3.753, 8.442, 26.901], ["Zr", 7.674, 6.747, 28.727], ["Zr", 9.831, 3.774, 28.727], ["Zr", 2.602, 0.801, 28.727], ["Si", 3.461, 3.693, 28.727], ["Si", 5.618, 0.719, 28.727], ["Si", 10.69, 6.666, 28.727], ["Si", 4.838, 6.96, 28.727], ["Si", 6.996, 3.987, 28.727], ["Si", 9.153, 1.014, 28.727], ["W", 1.486, 0.007, 15.495], ["W", 3.08, 2.211, 15.417], ["W", 4.611, 4.462, 15.547], ["W", 6.09, 6.719, 15.466], ["W", 4.656, -0.005, 15.438], ["W", 6.182, 2.256, 15.576], ["W", 7.749, 4.453, 15.496], ["W", 9.235, 6.638, 15.436], ["W", 7.79, 0.014, 15.741], ["W", 9.324, 2.226, 15.491], ["W", 1.528, 4.45, 15.492], ["W", 2.99, 6.687, 15.569], ["W", 3.117, 0.0, 13.227], ["W", 4.655, 2.238, 13.256], ["W", 6.15, 4.47, 13.275], ["W", 7.658, 6.689, 13.229], ["W", 6.264, -0.008, 13.28], ["W", 7.759, 2.213, 13.307], ["W", 9.286, 4.455, 13.244], ["W", 10.792, 6.695, 13.274], ["W", 12.283, 8.904, 13.295], ["W", 1.506, 2.228, 13.244], ["W", 3.036, 4.472, 13.268], ["W", 4.531, 6.691, 13.27], ["W", 4.695, 0.004, 11.011], ["W", 6.207, 2.229, 11.026], ["W", 7.716, 4.452, 11.017], ["W", 9.226, 6.689, 11.01], ["W", 7.818, 0.0, 11.025], ["W", 9.328, 2.225, 11.018], ["W", 1.458, 4.46, 11.016], ["W", 2.967, 6.689, 11.019], ["W", 1.557, -0.001, 11.015], ["W", 3.076, 2.234, 11.012], ["W", 4.589, 4.463, 11.016], ["W", 6.098, 6.689, 11.006], ["Zr", 7.686, 6.75, 17.869], ["Zr", 9.672, 3.857, 17.916], ["Zr", 2.77, 0.753, 17.892], ["Si", 3.138, 3.592, 17.524], ["Si", 5.725, 0.623, 17.603], ["Si", 10.632, 6.684, 17.498], ["Si", 4.711, 6.983, 17.56], ["Si", 6.8, 3.946, 17.723], ["Si", 9.246, 0.981, 17.718], ["Zr", 3.056, 5.695, 19.478], ["Zr", 5.186, 2.675, 19.545], ["Zr", 10.358, 8.653, 19.575], ["Si", 7.451, 8.777, 19.605], ["Si", 9.537, 5.874, 19.584], ["Si", 2.2, 2.805, 19.57], ["Si", 5.881, 5.441, 19.563], ["Si", 8.018, 2.475, 19.587], ["Si", 3.792, 8.455, 19.556], ["Zr", 7.696, 6.756, 21.429], ["Zr", 9.839, 3.795, 21.422], ["Zr", 2.638, 0.815, 21.424], ["Si", 3.451, 3.713, 21.374], ["Si", 5.685, 0.748, 21.422], ["Si", 10.752, 6.695, 21.404], ["Si", 4.841, 6.956, 21.389], ["Si", 6.969, 3.984, 21.381], ["Si", 9.178, 1.023, 21.406], ["Zr", 3.073, 5.677, 23.222], ["Zr", 5.22, 2.711, 23.218], ["Zr", 10.313, 8.651, 23.236], ["Si", 7.311, 8.746, 23.24], ["Si", 9.472, 5.78, 23.237], ["Si", 2.226, 2.802, 23.238], ["Si", 5.909, 5.468, 23.236], ["Si", 8.07, 2.498, 23.245], ["Si", 3.763, 8.445, 23.232]]}, "run_times": ["r²SCAN relaxation of a bulk crystal, in our DFT code (1 atoms): 5 s on 8 vCPUs (AMD EPYC).", "r²SCAN relaxation of a bulk crystal, in our DFT code (6 atoms): 22 s on 16 vCPUs (AMD EPYC).", "r²SCAN relaxation of the bulk crystals on their common plane lattice, in our DFT code (6 atoms): 110 s on 16 vCPUs (Intel Xeon).", "search for the stack's forms with the learned potentials PET-MAD-XS and PET-MAD, 2 runs (123 atoms): 653 to 902 s each on 16 vCPUs (AMD EPYC, Intel Xeon).", "r²SCAN relaxation of the stack, in our DFT code, 5 runs (123 to 126 atoms): 342 to 2,028 s each on 16 vCPUs (AMD EPYC, Intel Xeon).", "r²SCAN single point of a strained bulk crystal, in our DFT code (6 atoms): 48 s on 16 vCPUs (AMD EPYC).", "r²SCAN single point, in our DFT code (123 atoms): 68 s on one H100.", "r²SCAN single point, in our DFT code (123 atoms): 2,440 s on 32 vCPUs (Intel Xeon).", "r²SCAN relaxation of one of the parted halves, in our DFT code, 2 runs (60 to 63 atoms): 76 to 87 s each on 16 vCPUs (AMD EPYC, Intel Xeon).", "r²SCAN single point, in our DFT code, 2 runs (60 to 63 atoms): 825 to 1,570 s each on 16 vCPUs (Intel Xeon).", "PBEsol relaxation of a bulk crystal, in our DFT code (1 atoms): 4 s on 8 vCPUs (AMD EPYC).", "PBEsol relaxation of a bulk crystal, in our DFT code (6 atoms): 83 s on 16 vCPUs (Intel Xeon).", "PBEsol single point, in our DFT code, 2 runs (60 to 63 atoms): 401 to 511 s each on 16 vCPUs (AMD EPYC, Intel Xeon).", "RPBE relaxation of a bulk crystal, in our DFT code (1 atoms): 5 s on 8 vCPUs (AMD EPYC).", "RPBE relaxation of a bulk crystal, in our DFT code (6 atoms): 79 s on 16 vCPUs (Intel Xeon).", "RPBE single point, in our DFT code, 2 runs (60 to 63 atoms): 510 to 855 s each on 16 vCPUs (Intel Xeon).", "PBEsol single point, in our DFT code (123 atoms): 524 s on 32 vCPUs (Intel Xeon).", "RPBE single point, in our DFT code (123 atoms): 833 s on 32 vCPUs (Intel Xeon).", "r²SCAN transmission in our DFT code, 2 runs (228 atoms): 133 to 135 s each on one H100.", "PBEsol transmission in our DFT code (228 atoms): 131 s on one H100.", "LAK transmission in our DFT code (228 atoms): 155 s on one H100.", "PBEsol+SOC transmission in our DFT code (228 atoms): 727 s on one H100."]}